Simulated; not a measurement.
{"formula": "ZnAuO2", "space_group": "P-1", "property": "band gap", "method": {"name": "HSE06, without phonons or spin–orbit coupling, but for the values that name the coupling", "program": "dft", "known_error": "In our one test on a compound with trivalent Cu, Ag or Au, the mixed-valent AgO, HSE06's gap was a few tenths of an eV narrower than the measured one, though it often overstates other metals' gaps between d levels."}, "notes": ["HSE06's band edges were sought on its k-mesh, at points where the ground state's bands lie at or near their edges, and where its own levels pointed to a narrower gap. So a place that symmetry doesn't fix is usually taken from those bands, and is only rough.", "The change that spin–orbit coupling makes to the gap is from HSE06 made self-consistent with it.", "Coordinates of k are in the reciprocal axes of the conventional cell."], "values": {"band_gap_eV": 1.7, "gap_type": "indirect", "valence_top_at": "zone-boundary point k = (0, 0, 0.5)", "conduction_bottom_at": "near k = (0.15, −0.37, 0.35)", "least_direct_gap_eV": 2.13, "least_direct_gap_at": "near k = (0.21, −0.24, 0.28)", "band_gap_with_spin_orbit_eV": 1.7, "least_direct_gap_with_spin_orbit_eV": 2.07}, "structure": {"cell": {"a": 3.8, "b": 5.237, "c": 5.85, "alpha": 110.36, "beta": 108.85, "gamma": 97.42}, "sites": [["Zn", "2i", 0.2232, 0.774, 0.5128], ["Au", "1a", 0, 0, 0], ["Au", "1e", 0.5, 0.5, 0], ["O", "2i", 0.1253, 0.6533, 0.7833], ["O", "2i", 0.3682, 0.2042, 0.6325]], "relaxed_in": "r²SCAN", "starting_structure": "a calculated one from the Alexandria database"}, "ground_state": {"method": "r²SCAN", "program": "dft", "energy_above_hull_meV_per_atom": 86, "band_gap_eV": 0.87, "band_gap_with_spin_orbit_eV": 0.85, "magnetic_order": "none"}, "notes_on_the_results": {"notes": ["In hindsight, the test on AgO probably shows no error of HSE06's."]}, "run_times": {"this_property": ["HSE06 single point with band energies, 2 runs (8 atoms): 12 s (45 k-points, bands at 3 k-points) and 36 s (175 k-points, bands at 7 k-points) on 16 vCPUs (Intel Xeon).", "HSE06+SOC single point with band energies (8 atoms, 45 k-points, bands at 3 k-points): 81 s on 16 vCPUs (Intel Xeon).", "Together these used 34 vCPU-minutes."]}}